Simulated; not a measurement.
{"layers_of": "CH3CH(CH3)O", "formula": "C3H7O", "series": "Only the coverage changes.", "face": "C49-TiSi₂(021)", "about": "Part of a network of reactions for the thermal atomic layer deposition of TiSi2 on itself. The slab was cut from the crystal at rev-vdW-DF2's lattice (a = 3.537, b = 13.585, c = 3.572 Å), and is 8.6 Å thick, with its lowest 56% of atoms held and Si outermost. In rev-vdW-DF2 it had the lowest surface energy, by only 0.1%, of 34 endings of 9 low-index faces that aren't polar, each in its smallest cell, at chemical potentials midway between those of the film's equilibria with its two neighbouring solids. In rev-vdW-DF2's tests of this slab with Cl, CO and an adatom, a finer k-mesh than the energies' moved an energy of adsorption by up to 0.010 eV (0.7%), a wider cell (where the site was the same) by 0.01 eV (0.8%), and more held layers by 0.04 eV (3.3%), where the percentages are of those energies' mean size. By rev-vdW-DF2's static energies this ending would take up more Si even at the film's Si-poor limit, so a lone fragment here binds to a face that would probably be partly covered. The solid TiSi2 of a cycle's reactions is the usual form, against which this one's static energy is -0.015 eV an atom in rev-vdW-DF2. The film is taken to be this form of the crystal, though it may grow in another, or be amorphous.", "method": "Plane-wave PAW DFT in our DFT code. rev-vdW-DF2 made the structures and vibrations, from starts that learned potentials proposed, and r²SCAN+rVV10, optB88-vdW and RPBE are single points on those structures. optB88-vdW is close kin to rev-vdW-DF2, so their agreement shows little. RPBE has no dispersion, so it binds large fragments too weakly, to the slab and to each other. A star marks what is adsorbed. Energies are electronic, with no zero-point energy unless they say so. PET-MAD ran with D3 dispersion. The slab is Ti30Si60, with its lowest 50 atoms held, in a cell of 1.36 nm² by 27.5 Å, with a dipole correction. Its k-mesh is 2×2 shifted for structures and 3×3 for energies, which are extrapolated from a Gaussian smearing of 0.2 eV. Each energy had a search for lower electronic states. rev-vdW-DF2's also tested for a magnet, and the other methods have spin only where it found one. Each layer is the lowest that was found with every copy whole and touching the slab, and with no atom of the slab over about 1.8 Å from its site. It has to repeat with the cell, so an order that doesn't fit is missed. Copies may not come within bonding distance, of about 1.25 single bonds, except by metal, Si or B atoms, or as bare P. Nothing here tests a layer against breaking up, or against a compound of the film.", "known_errors": ["Against 9 binding energies of H, O and small molecules on Ru, Rh and Ir, derived from measurements, the mean absolute error was 0.33 eV (29% of the mean size) in rev-vdW-DF2, 0.49 (43%) in r²SCAN+rVV10, 0.33 (29%) in optB88-vdW and 0.29 (25%) in RPBE. In rev-vdW-DF2, all of them were too strong. RPBE's error is mostly that of NH₃ and two alkanes, which it binds too weakly or not at all. In rev-vdW-DF2, 7 differences between them of over 0.2 eV (0.61 on average) were 25% off, and 100% had the right sign. So rev-vdW-DF2 missed our pass mark (0.2 eV and 25%, with differences under 50% off and 85% right in sign). Trends between faces are barely tested. No measured case had a halogen, a precursor or a large ligand, or was on Mo or a compound.", "Against the 7 densest layers seen in vacuum on Ru and Rh, the mean absolute error was 0.10 of a layer (17% of the mean size) in rev-vdW-DF2, 0.14 (23%) in r²SCAN+rVV10, 0.10 (17%) in optB88-vdW and 0.08 (14%) in RPBE. Ours end where one more molecule binds by under 30 kT, partly at assumed temperatures, and Cl's and Br's were 56% and 31% too dense in rev-vdW-DF2, though slow sticking may limit the measured ones. Against 2 measured falls of binding with coverage on Ru, the mean absolute error was 0.18 eV (41% of the mean size) in rev-vdW-DF2, 0.15 (34%) in r²SCAN+rVV10, 0.18 (40%) in optB88-vdW and 0.07 (16%) in RPBE. So rev-vdW-DF2 met our pass mark (20% in the layers, and 0.2 eV and 50% in the falls). No measured case was of a large ligand, or on Mo or a compound.", "For 42 random fragments and faces, a search twice as long from another seed differed by 0.010 eV a copy on average over 216 counts (4% of their mean change with coverage), and 0.24 at worst, where no atom of the slab had moved by over 0.8 Å. Where one had, it was 0.037 eV a copy on average over 69 counts (11% of their mean change with coverage), and 0.23 at worst.", "In 54 random cases with no spin in the narrower cells, VASP's r²SCAN+rVV10 gave the changes in a copy's mean energy with coverage within 0.011 eV of this program's on average (2.4% of their mean size), and 0.05 eV at worst."], "search": "At each count the learned potential PET-MAD began 64 to 96 relaxations, of ordered and random arrangements and of changes to the lowest. Another learned potential also ranked the lowest, with short anneals. DFT relaxed up to 5 of each count, and a lower one may exist.", "reaction": "3 CH4(g) + H2O(g) → CH3CH(CH3)O* + 3.5 H2(g)", "how_to_read": "A further copy's energy is the mean for those added since the row before. Structures have z from the clean slab's highest atom, and leave out H. Distances between copies leave out H.", "clean_face_in_rev-vdW-DF2": {"sides_Å": [[11.71, 0.0], [-1.65, 11.59]], "repeats_of_its_smallest_cell": 5, "work_function_eV": 4.95, "highest_atoms_Å": "Si 8.72 1.95 -2.32; Si 6.04 4.27 -2.32; Si 9.74 11.22 -2.32; Si 0.70 8.90 -2.32; Si 3.37 6.58 -2.32; Si 4.95 11.10 -1.83; Si 3.93 1.83 -1.83; Si 7.62 8.78 -1.83; Si 10.29 6.46 -1.83; Si 1.26 4.14 -1.83; Ti 3.24 9.13 -1.30; Ti 0.57 11.44 -1.30; Ti 5.91 6.81 -1.30; Ti 8.58 4.49 -1.31; Ti 11.25 2.17 -1.31; Ti 6.46 2.05 -1.03; Ti 3.79 4.37 -1.03; Ti 7.48 11.32 -1.03; Ti 10.16 9.00 -1.03; Ti 1.12 6.68 -1.03; Si 4.80 0.13 -0.28; Si 2.12 2.45 -0.28; Si 5.81 9.41 -0.28; Si 8.49 7.08 -0.28; Si -0.55 4.76 -0.28; Si 0.87 9.10 0.00; Si 9.91 11.42 0.00; Si 3.55 6.78 0.00; Si 6.22 4.46 0.00; Si 8.89 2.14 0.00"}, "layers": [{"copies": 1, "per_nm²": 0.7, "each_further_copy_eV": {"rev-vdW-DF2": 0.44, "r²SCAN+rVV10": 0.56, "optB88-vdW": 0.32, "RPBE": 1.82, "range": "1.50 eV, 191% of their mean size (0.24 eV without RPBE)", "signs": "agree"}, "in_rev-vdW-DF2": {"copies_by_their_bonds": {"O to 1 Si and 1 Ti": 1}, "bonds_to_the_slab_Å": {"O–Si": "1.74", "O–Ti": "2.15"}, "mean_bader_charge_e": -0.81, "work_function_eV": 4.38, "largest_move_of_a_slab_atom_Å": 0.26, "structure_Å": "C -0.44 4.37 2.70; C 0.60 5.27 2.06; C 0.80 6.57 2.82; O 0.18 5.62 0.69"}}, {"copies": 2, "per_nm²": 1.5, "each_further_copy_eV": {"rev-vdW-DF2": 0.5, "r²SCAN+rVV10": 0.63, "optB88-vdW": 0.38, "RPBE": 1.89, "range": "1.51 eV, 178% of their mean size (0.25 eV without RPBE)", "signs": "agree"}, "mean_of_all_copies_eV": {"rev-vdW-DF2": 0.47, "r²SCAN+rVV10": 0.6, "optB88-vdW": 0.35, "RPBE": 1.85}, "in_rev-vdW-DF2": {"copies_by_their_bonds": {"O to 1 Si and 1 Ti": 2}, "bonds_to_the_slab_Å": {"O–Si": "1.74", "O–Ti": "2.15"}, "to_the_nearest_other_copy_Å": "5.45", "mean_bader_charge_e": -0.82, "work_function_eV": 3.91, "largest_move_of_a_slab_atom_Å": 0.27, "structure_Å": "C 3.44 4.26 2.82; C 3.26 2.96 2.06; C 2.23 2.04 2.69; O 2.84 3.30 0.69; C 10.10 8.65 2.82; C 8.84 8.28 2.06; C 8.08 7.13 2.70; O 9.23 7.91 0.69"}}, {"copies": 3, "per_nm²": 2.2, "each_further_copy_eV": {"rev-vdW-DF2": 0.62, "r²SCAN+rVV10": 0.79, "optB88-vdW": 0.49, "RPBE": 2.08, "range": "1.59 eV, 160% of their mean size (0.30 eV without RPBE)", "signs": "agree"}, "mean_of_all_copies_eV": {"rev-vdW-DF2": 0.52, "r²SCAN+rVV10": 0.66, "optB88-vdW": 0.4, "RPBE": 1.93}, "in_rev-vdW-DF2": {"copies_by_their_bonds": {"O to 1 Si and 1 Ti": 3}, "bonds_to_the_slab_Å": {"O–Si": "1.74 to 1.75", "O–Ti": "2.15 to 2.19"}, "to_the_nearest_other_copy_Å": "3.55 to 5.44", "mean_bader_charge_e": -0.83, "work_function_eV": 3.58, "largest_move_of_a_slab_atom_Å": 0.29, "structure_Å": "C 3.39 11.18 2.70; C 4.42 12.04 2.00; C 4.85 13.24 2.82; O 3.86 12.53 0.73; C 8.55 6.68 2.69; C 9.60 7.57 2.06; C 9.80 8.87 2.82; O 9.19 7.92 0.69; C 1.51 2.64 2.69; C 2.25 3.76 1.99; C 3.38 4.32 2.83; O 2.82 3.27 0.72"}}, {"copies": 4, "per_nm²": 2.9, "each_further_copy_eV": {"rev-vdW-DF2": 0.99, "r²SCAN+rVV10": 1.2, "optB88-vdW": 0.81, "RPBE": 2.86, "range": "2.05 eV, 140% of their mean size (0.39 eV without RPBE)", "signs": "agree"}, "mean_of_all_copies_eV": {"rev-vdW-DF2": 0.64, "r²SCAN+rVV10": 0.8, "optB88-vdW": 0.5, "RPBE": 2.16}, "in_rev-vdW-DF2": {"copies_by_their_bonds": {"O to 1 Si and 1 Ti": 3, "O to 1 Si and 2 Ti": 1}, "bonds_to_the_slab_Å": {"O–Si": "1.74 to 1.82", "O–Ti": "2.20 to 2.33"}, "to_the_nearest_other_copy_Å": "3.34 to 3.70", "mean_bader_charge_e": -0.84, "work_function_eV": 3.29, "largest_move_of_a_slab_atom_Å": 0.47, "structure_Å": "C 3.73 4.15 2.77; C 3.16 2.93 2.06; C 1.98 2.33 2.80; O 2.75 3.32 0.71; C 8.09 11.26 2.65; C 8.75 10.08 1.95; C 10.01 9.63 2.66; O 9.05 10.43 0.53; C 6.55 1.52 2.85; C 6.05 0.37 1.99; C 5.01 -0.48 2.70; O 5.49 0.92 0.75; C -1.33 4.99 2.63; C -0.50 6.07 1.96; C 0.58 6.62 2.87; O 0.14 5.54 0.75"}}, {"copies": 5, "per_nm²": 3.7, "each_further_copy_eV": {"rev-vdW-DF2": 1.06, "r²SCAN+rVV10": 1.26, "optB88-vdW": 0.86, "RPBE": 2.5, "range": "1.64 eV, 115% of their mean size (0.40 eV without RPBE)", "signs": "agree"}, "mean_of_all_copies_eV": {"rev-vdW-DF2": 0.72, "r²SCAN+rVV10": 0.89, "optB88-vdW": 0.57, "RPBE": 2.23}, "in_rev-vdW-DF2": {"copies_by_their_bonds": {"O to 1 Si and 1 Ti": 3, "O to 1 Si": 1, "O to 1 Si and 2 Ti": 1}, "bonds_to_the_slab_Å": {"O–Si": "1.69 to 1.82", "O–Ti": "2.20 to 2.34"}, "to_the_nearest_other_copy_Å": "3.22 to 3.59", "mean_bader_charge_e": -0.84, "work_function_eV": 3.35, "largest_move_of_a_slab_atom_Å": 0.45, "structure_Å": "C 3.34 4.11 2.94; C 3.30 2.89 2.03; C 2.48 1.76 2.63; O 2.75 3.29 0.73; C 6.30 6.81 2.98; C 7.11 5.55 2.67; C 7.50 4.80 3.93; O 6.34 4.66 1.85; C 8.24 11.30 2.69; C 8.70 10.07 1.93; C 9.89 9.40 2.59; O 9.03 10.42 0.53; C 6.53 1.38 2.90; C 6.15 0.26 1.95; C 5.27 -0.79 2.61; O 5.47 0.86 0.79; C -0.73 4.60 2.76; C -0.39 5.89 2.04; C 0.60 6.75 2.80; O 0.17 5.57 0.72"}}, {"copies": 6, "per_nm²": 4.4, "each_further_copy_eV": {"rev-vdW-DF2": 1.66, "r²SCAN+rVV10": 1.77, "optB88-vdW": 1.42, "RPBE": 3.04, "range": "1.62 eV, 82% of their mean size (0.35 eV without RPBE)", "signs": "agree"}, "mean_of_all_copies_eV": {"rev-vdW-DF2": 0.88, "r²SCAN+rVV10": 1.04, "optB88-vdW": 0.71, "RPBE": 2.37}, "in_rev-vdW-DF2": {"copies_by_their_bonds": {"O to 1 Si and 1 Ti": 3, "O to 1 Si": 3}, "bonds_to_the_slab_Å": {"O–Si": "1.69 to 1.75", "O–Ti": "2.18 to 2.23"}, "to_the_nearest_other_copy_Å": "3.15 to 3.46", "mean_bader_charge_e": -0.83, "work_function_eV": 3.57, "largest_move_of_a_slab_atom_Å": 0.34, "structure_Å": "C 5.68 11.13 2.73; C 6.48 9.99 2.13; C 5.97 8.62 2.54; O 6.48 10.14 0.68; C 9.84 8.74 2.92; C 9.83 7.55 1.99; C 9.09 6.37 2.57; O 9.21 7.94 0.71; C 2.32 2.04 2.76; C 2.19 3.36 2.03; C 2.85 4.52 2.75; O 2.80 3.20 0.71; C 10.67 3.44 3.43; C 10.43 2.23 2.54; C 10.42 0.94 3.34; O 9.18 2.40 1.84; C 6.16 2.72 3.17; C 6.72 4.13 3.03; C 6.40 4.96 4.26; O 6.18 4.81 1.87; C 2.20 10.43 3.58; C 2.04 9.24 2.65; C 1.79 7.95 3.41; O 0.95 9.51 1.76"}}, {"copies": 7, "per_nm²": 5.2, "each_further_copy_eV": {"rev-vdW-DF2": 2.26, "r²SCAN+rVV10": 2.39, "optB88-vdW": 2.07, "RPBE": 4.58, "range": "2.51 eV, 89% of their mean size (0.32 eV without RPBE)", "signs": "agree"}, "mean_of_all_copies_eV": {"rev-vdW-DF2": 1.08, "r²SCAN+rVV10": 1.23, "optB88-vdW": 0.91, "RPBE": 2.68}, "in_rev-vdW-DF2": {"copies_by_their_bonds": {"O to 1 Si": 4, "O to 1 Si and 1 Ti": 3}, "bonds_to_the_slab_Å": {"O–Si": "1.67 to 1.75", "O–Ti": "2.26 to 2.30"}, "to_the_nearest_other_copy_Å": "3.05 to 3.22", "mean_bader_charge_e": -0.83, "work_function_eV": 3.61, "largest_move_of_a_slab_atom_Å": 0.3, "structure_Å": "C 8.86 3.16 3.94; C 9.59 3.42 2.63; C 11.03 3.79 2.93; O 9.51 2.23 1.80; C 1.43 6.38 2.79; C 2.46 7.49 2.73; C 3.06 7.72 4.11; O 3.51 7.20 1.80; C 4.06 4.13 2.64; C 5.33 4.95 2.83; C 5.87 4.85 4.26; O 6.37 4.55 1.90; C 0.54 11.86 2.76; C -0.91 12.30 2.72; C -1.53 12.21 4.11; O -1.67 11.46 1.83; C 8.87 6.67 2.90; C 9.87 7.35 1.99; C 10.51 8.51 2.72; O 9.23 7.86 0.76; C 7.15 10.74 3.05; C 7.08 9.65 2.00; C 6.28 8.45 2.46; O 6.50 10.17 0.74; C 5.33 -0.91 2.38; C 6.00 0.37 1.96; C 5.95 1.40 3.07; O 5.37 0.93 0.75"}}, {"copies": 8, "per_nm²": 5.9, "each_further_copy_eV": {"rev-vdW-DF2": 2.84, "r²SCAN+rVV10": 2.89, "optB88-vdW": 2.67, "RPBE": 5.22, "range": "2.55 eV, 75% of their mean size (0.22 eV without RPBE)", "signs": "agree"}, "mean_of_all_copies_eV": {"rev-vdW-DF2": 1.3, "r²SCAN+rVV10": 1.44, "optB88-vdW": 1.13, "RPBE": 3.0}, "in_rev-vdW-DF2": {"copies_by_their_bonds": {"O to 1 Si": 5, "O to 1 Si and 1 Ti": 3}, "bonds_to_the_slab_Å": {"O–Si": "1.69 to 1.74", "O–Ti": "2.13 to 2.24"}, "to_the_nearest_other_copy_Å": "3.00 to 3.15", "mean_bader_charge_e": -0.82, "work_function_eV": 3.4, "largest_move_of_a_slab_atom_Å": 0.33, "structure_Å": "C 8.28 2.01 4.27; C 8.96 2.78 3.13; C 10.33 3.21 3.61; O 9.12 1.98 1.94; C 2.14 2.72 3.50; C 1.65 3.26 2.15; C 1.38 4.73 2.32; O 2.58 3.01 1.04; C 1.50 7.53 3.40; C 2.86 7.98 2.88; C 3.74 8.22 4.10; O 3.49 7.07 1.96; C 4.64 4.66 3.45; C 5.88 5.40 3.00; C 6.78 5.61 4.22; O 6.58 4.69 1.95; C 0.36 11.13 2.77; C -1.04 11.69 2.93; C -1.59 11.37 4.32; O -1.90 11.22 1.89; C 9.48 5.90 2.23; C 9.99 7.25 1.83; C 9.88 8.23 2.98; O 9.26 7.80 0.67; C 7.04 10.59 3.04; C 7.14 9.66 1.86; C 6.55 8.31 2.18; O 6.46 10.24 0.69; C 5.41 -0.66 2.42; C 5.93 0.68 1.98; C 5.34 1.81 2.77; O 5.57 0.91 0.60"}}, {"copies": 9, "per_nm²": 6.6, "each_further_copy_eV": {"rev-vdW-DF2": 4.88, "r²SCAN+rVV10": 5.04, "optB88-vdW": 4.92, "RPBE": 7.42, "range": "2.54 eV, 46% of their mean size (0.16 eV without RPBE)", "signs": "agree"}, "mean_of_all_copies_eV": {"rev-vdW-DF2": 1.7, "r²SCAN+rVV10": 1.84, "optB88-vdW": 1.55, "RPBE": 3.49}, "in_rev-vdW-DF2": {"copies_by_their_bonds": {"O to 1 Si": 6, "C to 1 Ti; H to 1 Ti; O to 1 Si": 2, "C to 1 Ti; O to 1 Si": 1}, "bonds_to_the_slab_Å": {"C–Ti": "2.59 to 2.63", "H–Ti": "1.98 to 2.04", "O–Si": "1.68 to 1.72"}, "to_the_nearest_other_copy_Å": "2.90 to 3.01", "mean_bader_charge_e": -0.84, "work_function_eV": 3.26, "largest_move_of_a_slab_atom_Å": 0.59, "structure_Å": "C 0.75 6.30 1.55; C 0.21 5.02 2.14; C -0.24 5.15 3.59; O -0.84 4.54 1.28; C 10.09 8.34 1.48; C 9.14 7.38 2.15; C 8.75 7.81 3.56; O 8.00 7.25 1.30; C 6.57 1.04 1.48; C 5.42 0.35 2.16; C 5.07 1.05 3.46; O 4.33 0.34 1.24; C 7.51 10.50 1.51; C 6.44 9.69 2.19; C 6.04 10.24 3.56; O 5.34 9.52 1.30; C 3.84 3.49 1.55; C 2.76 2.65 2.18; C 2.40 3.25 3.54; O 1.68 2.61 1.24; C 6.24 4.03 4.29; C 7.06 3.95 2.99; C 8.46 4.38 3.32; O 6.51 4.73 1.90; C -3.40 12.95 3.16; C -1.91 12.78 2.87; C -1.25 12.41 4.20; O -1.58 11.77 1.88; C 5.38 7.06 3.38; C 3.95 7.35 3.01; C 3.08 6.85 4.16; O 3.63 6.64 1.81; C 2.17 9.95 4.14; C 1.04 10.02 3.11; C -0.18 9.48 3.86; O 1.37 9.25 1.93"}}, {"copies": 10, "per_nm²": 7.4, "each_further_copy_eV": {"rev-vdW-DF2": 3.96, "r²SCAN+rVV10": 3.93, "optB88-vdW": 3.84, "RPBE": 6.89, "range": "3.05 eV, 66% of their mean size (0.12 eV without RPBE)", "signs": "agree"}, "mean_of_all_copies_eV": {"rev-vdW-DF2": 1.92, "r²SCAN+rVV10": 2.05, "optB88-vdW": 1.78, "RPBE": 3.83}, "in_rev-vdW-DF2": {"copies_by_their_bonds": {"O to 1 Si": 5, "C to 1 Ti; O to 1 Si": 5}, "bonds_to_the_slab_Å": {"C–Ti": "2.58", "O–Si": "1.69 to 1.71"}, "to_the_nearest_other_copy_Å": "2.91", "mean_bader_charge_e": -0.84, "work_function_eV": 3.26, "largest_move_of_a_slab_atom_Å": 0.49, "structure_Å": "C 8.63 1.82 4.28; C 9.56 1.84 3.05; C 10.83 2.52 3.46; O 9.04 2.51 1.87; C 5.96 4.14 4.28; C 6.89 4.16 3.05; C 8.16 4.84 3.46; O 6.37 4.83 1.87; C 9.66 11.10 4.28; C 10.58 11.12 3.05; C 11.86 11.79 3.46; O 10.06 11.79 1.87; C 3.29 6.46 4.28; C 4.22 6.48 3.05; C 5.49 7.16 3.46; O 3.69 7.15 1.87; C 0.62 8.78 4.28; C 1.54 8.80 3.05; C 2.82 9.48 3.46; O 1.02 9.47 1.87; C 7.48 10.52 1.44; C 6.40 9.75 2.13; C 6.05 10.38 3.47; O 5.30 9.64 1.24; C 6.46 1.25 1.44; C 5.38 0.48 2.13; C 5.02 1.10 3.47; O 4.28 0.37 1.24; C 10.15 8.20 1.44; C 9.08 7.43 2.13; C 8.72 8.06 3.47; O 7.97 7.32 1.24; C 3.78 3.57 1.44; C 2.71 2.79 2.13; C 2.35 3.42 3.47; O 1.60 2.68 1.24; C 12.82 5.89 1.44; C 11.75 5.11 2.13; C 11.39 5.74 3.47; O 10.64 5.00 1.24"}}], "denser_layers": "With 11 copies PET-MAD's relaxations left no such layer: two copies came within bonding distance (17 starts); one of the slab's atoms left its site (15 starts). DFT didn't try that count. Beyond 8 in the cell further copies bind over 3.5 eV more weakly than a lone one in rev-vdW-DF2, so those rows are forced packings. A real layer may saturate well before that.", "unevenness": "In rev-vdW-DF2 these counts lie above patches of a thinner and a denser layer: 9 (0.46 eV a cell). Either the copies gather into islands, or the cell or the search missed a lower arrangement.", "whether_the_methods_agree_on_further_copies": {"margin_eV": 0.05, "on_each_member's_sign": {"agree": 10, "disagree": 0}, "on_each_pair's_order": {"agree": 44, "disagree": 1}}, "run_times": ["a search for a fragment's layers with the learned potential PET-MAD (255 atoms): 10,812 s on 16 vCPUs (AMD EPYC).", "anneals by molecular dynamics, and relaxations with a learned potential, and not DFT, 10 runs (101 to 200 atoms): 99 to 161 s each on one shared H100.", "relaxations with a learned potential, and not DFT, 10 runs (101 to 200 atoms): 1 to 2 s each on one shared H100.", "rev-vdW-DF2 relaxation of a slab in our DFT code, 41 runs (90 to 200 atoms): 52 to 836 s each on 16 vCPUs (AMD EPYC, Intel Xeon).", "rev-vdW-DF2 single point on a slab in our DFT code, with a search for lower electronic states, 12 runs (90 to 200 atoms): 22 to 1,049 s each on 16 vCPUs (AMD EPYC, Intel Xeon).", "r²SCAN+rVV10 single point on a slab in our DFT code, with a search for lower electronic states, 11 runs (90 to 200 atoms): 124 to 562 s each on 16 vCPUs (AMD EPYC, Intel Xeon).", "optB88-vdW single point on a slab in our DFT code, with a search for lower electronic states, 11 runs (90 to 200 atoms): 52 to 103 s each on 16 vCPUs (AMD EPYC, Intel Xeon).", "RPBE single point on a slab in our DFT code, with a search for lower electronic states, 11 runs (90 to 200 atoms): 38 to 150 s each on 16 vCPUs (AMD EPYC, Intel Xeon)."]}